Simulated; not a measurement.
{"material": "Ta₅B₆ on AlN(10-10)", "family": "contacts to nitride semiconductors", "design": {"semiconductor": "AlN", "face": "(10-10)", "contact": "Ta5B6"}, "name": "Ta₅B₆ on AlN(10-10)", "semiconductor": "AlN", "semiconductor_face": "(10-10)", "contact": "Ta5B6", "contact_structure": "relaxed from COD 1511648", "contact_space_group": "Cmmm", "spin": "none, so any magnetic order is left out", "terminating_element": null, "segregated_element": null, "method": "Periodic cells of alternating semiconductor and contact, each with two interfaces and its own orientation of the contact, which takes the strain. The learned potential PET-MAD chose each cell's endings and arrangement. Our DFT code then relaxed all but the semiconductor's middle in r²SCAN (PAW, 480 eV). A barrier joins r²SCAN's Fermi level to the bulk's HSE06 band edges through the electrostatic potential in that middle, with spin–orbit coupling in the valence edge. It and the interface energy are means of the cell's two interfaces. The interface energy is against the bulk semiconductor and the strained contact, whose strain energy is the learned potential's, at the chemical potentials given, which are in the middle of any range that is left free, and against the pure element for any added atoms. That with no reservoir has each cell at the potentials that favour it least, of those that the two crystals allow. A relaxation has settled once its forces are under 0.12 eV/Å and the next step promises under 0.03 eV, or once they are under 0.35 eV/Å and two steps have gained under 0.03 eV.", "check_against_measurements": {"summary": "This method failed its comparison with measurements on such contacts. Against published electron barriers of 13 contacts on GaN and AlN, it was 1.16 eV off (root mean square), though studies of n-type and p-type layers differ by more than that among themselves. Within one study, the difference between two contacts was 1.00 eV off, which is worse than the 0.42 eV of predicting none. AlGaN₂, BN, most compounds and interface energies are unchecked. That comparison came before the search was made to favour stoichiometric faces, and a rerun of most of its cases was still worse than predicting none. The calculated gaps of GaN and AlN are 3.15 and 5.61 eV, against a measured 3.43 (Liu et al., MRS Proceedings) and 6.02 (Physical Review B 82, 075208, 2010). So these values are this method's, and aren't known to be a real contact's.", "properties": {}}, "notes": ["with one cell, the barrier is that of the arrangement found, and another search could give a different one", "every interface is clean and at 0 K; the search lets the outer 3 to 4 Å of each crystal mix, which for a reactive metal can take up most or all of the contact, as that may be only 11 Å thick", "the search is short and can miss the lowest arrangement, and the barriers have no image lowering or band bending", "the k-mesh is shifted to leave out the zone's centre, so states at a band's very edge aren't sampled; a negative barrier means that the Fermi level lies in the band, and its size is rough", "VASP supplied the band edges' small steps from the k-mesh to the true extrema, and the spin–orbit shift", "in choosing the cells, any more or less N than a stoichiometric face has was priced at whichever end of the semiconductor's range of chemical potentials favours it least"], "electron_barrier_eV": 2.56, "hole_barrier_eV": 3.05, "hse06_band_gap_eV": 5.61, "interface_energy_J_per_m2": 2.89, "interface_energy_with_no_reservoir_J_per_m2": 3.18, "values_are": "means over the cells", "cells_without_a_result": 0, "barrier_standard_error_eV": 0.27, "barrier_standard_error_is": "from the 0.27 eV by which such a contact's cells usually scatter", "chemical_potentials_against_the_elements_eV": {"Al": -1.63, "N": -1.63, "Ta": -0.93, "B": -0.78}, "cells": [{"contact_face": "(010)", "contact_strains_percent": [0.9, -1.2], "area_angstrom2": 61.8, "formula": "Al72B62N72Ta54", "electron_barrier_eV": 2.56, "hole_barrier_eV": 3.05, "interface_energy_J_per_m2": 2.89, "k_mesh": [4, 4, 1], "largest_force_eV_per_angstrom": 0.117, "relaxation_settled": true, "thickest_mixed_layer_angstrom": 0.0, "contact_atoms": 116, "contact_atoms_over_3.6_angstrom_from_the_semiconductors": 90, "structure_from_the_learned_potential": {"lattice_angstrom": [[6.212, 0.0, 0.0], [0.0, 9.947, 0.0], [0.006, -0.819, 45.008]], "species": ["Ta", "Ta", "Ta", "Ta", "Ta", "Ta", "B", "B", "B", "B", "B", "B", "B", "B", "B", "B", "B", "B", "Ta", "Ta", "Ta", "Ta", "Ta", "Ta", "B", "N", "N", "Al", "N", "N", "Al", "Al", "Al", "Al", "Al", "N", "N", "N", "Al", "Al", "N", "N", "N", "Al", "Al", "N", "N", "Al", "Al", "Al", "Al", "N", "N", "Al", "N", "Al", "N", "N", "N", "N", "N", "Al", "Al", "Al", "Al", "Al", "N", "Al", "N", "Al", "N", "Al", "N", "Al", "N", "Al", "N", "Al", "N", "Al", "N", "Al", "N", "Al", "N", "Al", "N", "Al", "N", "Al", "N", "Al", "N", "Al", "N", "Al", "N", "Al", "N", "Al", "N", "Al", "N", "Al", "N", "Al", "N", "Al", "N", "Al", "N", "Al", "N", "Al", "N", "Al", "N", "Al", "N", "Al", "N", "Al", "N", "Al", "N", "Al", "N", "Al", "N", "Al", "N", "Al", "N", "Al", "N", "Al", "N", "Al", "N", "Al", "N", "Al", "N", "Al", "N", "Al", "Al", "N", "N", "Al", "Al", "N", "N", "N", "Al", "Al", "N", "N", "N", "Al", "Al", "Al", "Al", "Al", "N", "Al", "N", "N", "N", "B", "Ta", "Ta", "Ta", "Ta", "Ta", "Ta", "B", "B", "B", "B", "B", "B", "B", "B", "B", "B", "B", "B", "Ta", "Ta", "Ta", "Ta", "Ta", "Ta", "Ta", "Ta", "Ta", "Ta", "Ta", "Ta", "B", "B", "B", "B", "B", "B", "B", "B", "B", "B", "B", "B", "Ta", "Ta", "Ta", "Ta", "Ta", "Ta", "B", "B", "B", "B", "B", "B", "B", "B", "B", "B", "B", "B", "Ta", "Ta", "Ta", "Ta", "Ta", "Ta", "Ta", "Ta", "Ta", "Ta", "Ta", "Ta", "B", "B", "B", "B", "B", "B", "B", "B", "B", "B", "B", "B", "Ta", "Ta", "Ta", "Ta", "Ta", "Ta"], "cartesian_positions_angstrom": [[3.106, 3.154, -17.364], [-0.0, 3.167, -17.344], [3.105, 6.536, -17.251], [-0.001, 6.539, -17.238], [3.105, 9.781, -17.221], [-0.001, 9.784, -17.216], [1.564, 4.846, -16.641], [4.646, 4.846, -16.64], [1.552, 1.501, -16.559], [4.658, 1.501, -16.558], [4.655, 8.152, -16.354], [1.553, 8.153, -16.354], [-0.0, 4.845, -15.676], [3.106, 4.797, -15.666], [3.106, 1.526, -15.589], [-0.0, 1.548, -15.578], [3.105, 8.154, -15.413], [-0.002, 8.142, -15.4], [4.647, 3.199, -14.894], [1.566, 3.198, -14.895], [4.603, 6.327, -14.579], [1.61, 6.327, -14.58], [4.663, 9.934, -14.513], [1.548, 9.934, -14.512], [0.002, 4.693, -13.918], [3.11, 6.082, -13.062], [-0.0, 5.874, -13.035], [0.002, 8.006, -12.973], [-0.0, 0.179, -12.964], [3.106, 0.183, -12.955], [0.002, 2.163, -12.957], [3.106, 2.144, -12.952], [3.108, 8.031, -12.922], [3.104, 5.052, -11.4], [-0.002, 5.005, -11.29], [3.104, 3.075, -11.292], [-0.001, 3.054, -11.264], [-0.003, 8.057, -11.12], [-0.002, 9.926, -11.084], [3.104, 9.942, -11.064], [3.103, 8.094, -11.067], [1.561, 5.537, -10.39], [4.647, 5.536, -10.39], [4.653, 2.533, -10.325], [1.556, 2.533, -10.325], [4.661, 0.632, -10.278], [1.546, 0.632, -10.278], [1.551, 7.429, -10.276], [4.656, 7.429, -10.276], [4.652, 4.978, -8.549], [1.558, 4.978, -8.549], [4.655, 3.09, -8.538], [1.555, 3.09, -8.538], [4.659, 9.955, -8.475], [1.547, 8.051, -8.502], [1.55, 9.955, -8.475], [4.662, 8.051, -8.502], [-0.001, 5.564, -7.654], [3.104, 5.57, -7.647], [3.104, 0.602, -7.612], [-0.001, 0.604, -7.61], [6.211, 2.506, -7.626], [3.105, 2.503, -7.623], [3.105, 7.467, -7.608], [-0.001, 7.462, -7.604], [3.106, 0.012, -5.814], [3.106, 8.06, -5.828], [3.106, 4.987, -5.832], [3.106, 3.088, -5.838], [6.212, 0.012, -5.814], [6.212, 8.06, -5.827], [6.212, 4.986, -5.835], [6.212, 3.089, -5.839], [1.553, 7.475, -4.931], [1.553, 5.576, -4.931], [1.553, 2.501, -4.931], [1.553, 0.602, -4.931], [4.659, 7.475, -4.931], [4.659, 5.576, -4.931], [4.659, 2.501, -4.931], [4.659, 0.602, -4.931], [4.659, 0.014, -3.138], [4.659, 8.062, -3.138], [4.659, 4.988, -3.138], [4.659, 3.089, -3.138], [1.553, 0.014, -3.138], [1.553, 8.062, -3.138], [1.553, 4.988, -3.138], [1.553, 3.089, -3.138], [3.106, 7.475, -2.242], [3.106, 5.576, -2.242], [3.106, 2.501, -2.242], [3.106, 0.602, -2.242], [6.212, 7.475, -2.242], [6.212, 5.576, -2.242], [6.212, 2.501, -2.242], [6.212, 0.602, -2.242], [6.212, 0.014, -0.448], [6.212, 8.062, -0.448], [6.212, 4.988, -0.448], [6.212, 3.089, -0.448], [3.106, 0.014, -0.448], [3.106, 8.062, -0.448], [3.106, 4.988, -0.448], [3.106, 3.089, -0.448], [4.659, 7.475, 0.448], [4.659, 5.576, 0.448], [4.659, 2.501, 0.448], [4.659, 0.602, 0.448], [1.553, 7.475, 0.448], [1.553, 5.576, 0.448], [1.553, 2.501, 0.448], [1.553, 0.602, 0.448], [1.553, 0.014, 2.242], [1.553, 8.062, 2.242], [1.553, 4.988, 2.242], [1.553, 3.089, 2.242], [4.659, 0.014, 2.242], [4.659, 8.062, 2.242], [4.659, 4.988, 2.242], [4.659, 3.089, 2.242], [6.212, 7.475, 3.138], [6.212, 5.576, 3.138], [6.212, 2.501, 3.138], [6.212, 0.602, 3.138], [3.106, 7.475, 3.138], [3.106, 5.576, 3.138], [3.106, 2.501, 3.138], [3.106, 0.602, 3.138], [3.106, 0.014, 4.931], [3.106, 8.062, 4.931], [3.106, 4.988, 4.931], [3.106, 3.089, 4.931], [6.212, 0.014, 4.931], [6.212, 8.062, 4.931], [6.212, 4.988, 4.931], [6.212, 3.089, 4.931], [1.554, 7.473, 5.797], [1.556, 5.57, 5.823], [1.549, 2.499, 5.843], [1.551, 0.608, 5.841], [4.658, 7.473, 5.797], [4.655, 5.57, 5.823], [4.664, 2.499, 5.843], [4.66, 0.608, 5.841], [1.552, 4.946, 7.593], [4.66, 4.946, 7.594], [1.558, 8.1, 7.595], [4.655, 8.1, 7.595], [4.663, 10.002, 7.632], [1.55, 10.002, 7.633], [4.67, 3.053, 7.69], [1.546, 3.053, 7.69], [6.212, 5.613, 8.383], [0.001, 7.462, 8.38], [3.107, 7.446, 8.399], [3.106, 5.575, 8.436], [3.107, 0.575, 8.572], [6.212, 0.595, 8.599], [3.108, 2.522, 8.594], [0.002, 2.568, 8.704], [0.01, 5.547, 10.238], [0.003, 9.616, 10.26], [3.11, 9.635, 10.264], [0.002, 7.652, 10.267], [3.112, 5.524, 10.289], [3.108, 7.645, 10.277], [3.111, 3.382, 10.343], [0.005, 3.598, 10.368], [3.11, 2.202, 11.228], [4.654, 7.455, 11.824], [1.558, 7.454, 11.825], [4.716, 3.846, 11.889], [1.5, 3.847, 11.891], [4.672, 0.711, 12.209], [1.541, 0.713, 12.209], [3.106, 5.658, 12.711], [6.212, 5.67, 12.724], [3.107, 9.009, 12.895], [0.001, 8.988, 12.907], [0.001, 2.316, 12.981], [3.107, 2.364, 12.987], [4.662, 5.671, 13.667], [1.552, 5.671, 13.667], [1.554, 8.967, 13.878], [4.66, 8.966, 13.878], [4.672, 2.364, 13.954], [1.543, 2.365, 13.954], [3.108, 7.3, 14.527], [0.002, 7.297, 14.532], [3.109, 4.057, 14.549], [0.002, 4.055, 14.561], [3.108, 0.685, 14.654], [0.002, 0.671, 14.677], [1.556, 8.97, 16.427], [1.555, 5.675, 16.386], [1.555, 2.366, 16.434], [4.66, 8.97, 16.427], [4.66, 5.676, 16.386], [4.66, 2.366, 16.434], [3.107, 7.318, 17.117], [3.107, 4.024, 17.122], [3.107, 0.694, 17.152], [0.001, 7.319, 17.118], [0.002, 4.023, 17.121], [0.001, 0.694, 17.156], [1.554, 7.317, 18.094], [1.554, 4.026, 18.095], [1.555, 0.693, 18.112], [4.66, 7.317, 18.094], [4.66, 4.026, 18.095], [4.659, 0.693, 18.112], [6.213, 8.974, 18.997], [6.213, 5.673, 18.985], [6.213, 2.362, 18.998], [3.107, 8.974, 18.998], [3.107, 5.673, 18.985], [3.107, 2.362, 18.998], [1.555, 7.323, 19.887], [1.555, 4.019, 19.886], [1.555, 0.694, 19.891], [4.66, 7.323, 19.887], [4.661, 4.019, 19.886], [4.66, 0.694, 19.891], [0.002, 7.326, 20.857], [0.003, 4.019, 20.854], [0.003, 0.696, 20.857], [3.108, 7.326, 20.857], [3.108, 4.019, 20.854], [3.109, 0.696, 20.857], [1.556, 8.982, 21.576], [1.556, 5.673, 21.576], [1.557, 2.357, 21.572], [4.662, 8.982, 21.576], [4.662, 5.673, 21.576], [4.662, 2.357, 21.572], [0.004, 7.332, 23.401], [0.004, 4.022, 23.387], [0.004, 0.69, 23.388], [3.11, 7.332, 23.401], [3.11, 4.022, 23.387], [3.11, 0.69, 23.388], [1.556, 8.979, 24.141], [1.557, 5.682, 24.139], [1.557, 2.354, 24.118], [4.663, 8.979, 24.141], [4.663, 5.682, 24.139], [4.663, 2.354, 24.118], [0.004, 8.981, 25.179], [0.004, 5.681, 25.175], [0.004, 2.355, 25.145], [3.11, 8.981, 25.178], [3.11, 5.681, 25.175], [3.11, 2.355, 25.141], [1.557, 7.335, 25.933], [1.558, 4.027, 25.886], [1.557, 0.68, 25.894], [4.664, 7.335, 25.933], [4.665, 4.027, 25.886], [4.665, 0.68, 25.894]]}, "structure_relaxed_in_r2scan": {"lattice_angstrom": [[6.212, 0.0, 0.0], [0.0, 9.947, 0.0], [0.002, -0.837, 44.995]], "species": ["Ta", "Ta", "Ta", "Ta", "Ta", "Ta", "B", "B", "B", "B", "B", "B", "B", "B", "B", "B", "B", "B", "Ta", "Ta", "Ta", "Ta", "Ta", "Ta", "B", "N", "N", "Al", "N", "N", "Al", "Al", "Al", "Al", "Al", "N", "N", "N", "Al", "Al", "N", "N", "N", "Al", "Al", "N", "N", "Al", "Al", "Al", "Al", "N", "N", "Al", "N", "Al", "N", "N", "N", "N", "N", "Al", "Al", "Al", "Al", "Al", "N", "Al", "N", "Al", "N", "Al", "N", "Al", "N", "Al", "N", "Al", "N", "Al", "N", "Al", "N", "Al", "N", "Al", "N", "Al", "N", "Al", "N", "Al", "N", "Al", "N", "Al", "N", "Al", "N", "Al", "N", "Al", "N", "Al", "N", "Al", "N", "Al", "N", "Al", "N", "Al", "N", "Al", "N", "Al", "N", "Al", "N", "Al", "N", "Al", "N", "Al", "N", "Al", "N", "Al", "N", "Al", "N", "Al", "N", "Al", "N", "Al", "N", "Al", "N", "Al", "N", "Al", "N", "Al", "N", "Al", "Al", "N", "N", "Al", "Al", "N", "N", "N", "Al", "Al", "N", "N", "N", "Al", "Al", "Al", "Al", "Al", "N", "Al", "N", "N", "N", "B", "Ta", "Ta", "Ta", "Ta", "Ta", "Ta", "B", "B", "B", "B", "B", "B", "B", "B", "B", "B", "B", "B", "Ta", "Ta", "Ta", "Ta", "Ta", "Ta", "Ta", "Ta", "Ta", "Ta", "Ta", "Ta", "B", "B", "B", "B", "B", "B", "B", "B", "B", "B", "B", "B", "Ta", "Ta", "Ta", "Ta", "Ta", "Ta", "B", "B", "B", "B", "B", "B", "B", "B", "B", "B", "B", "B", "Ta", "Ta", "Ta", "Ta", "Ta", "Ta", "Ta", "Ta", "Ta", "Ta", "Ta", "Ta", "B", "B", "B", "B", "B", "B", "B", "B", "B", "B", "B", "B", "Ta", "Ta", "Ta", "Ta", "Ta", "Ta"], "cartesian_positions_angstrom": [[3.106, 3.168, -17.338], [-0.0, 3.187, -17.324], [3.106, 6.539, -17.256], [-0.0, 6.544, -17.266], [3.106, 9.812, -17.224], [-0.0, 9.808, -17.216], [1.563, 4.871, -16.63], [4.648, 4.871, -16.63], [1.548, 1.515, -16.519], [4.664, 1.515, -16.519], [4.662, 8.161, -16.362], [1.55, 8.162, -16.362], [-0.0, 4.871, -15.674], [3.106, 4.829, -15.639], [3.106, 1.518, -15.579], [-0.0, 1.556, -15.554], [3.106, 8.18, -15.43], [-0.0, 8.145, -15.406], [4.629, 3.222, -14.896], [1.583, 3.222, -14.895], [4.618, 6.354, -14.584], [1.593, 6.355, -14.584], [4.661, 9.912, -14.52], [1.55, 9.912, -14.52], [0.0, 4.69, -13.904], [3.106, 6.106, -13.076], [-0.0, 5.897, -13.03], [0.0, 8.002, -12.952], [-0.0, 0.177, -12.964], [3.106, 0.163, -12.959], [-0.0, 2.173, -12.976], [3.106, 2.136, -12.97], [3.105, 8.021, -12.897], [3.106, 5.052, -11.436], [-0.0, 5.002, -11.293], [3.106, 3.07, -11.292], [-0.0, 3.057, -11.261], [-0.0, 8.065, -11.086], [-0.0, 9.929, -11.087], [3.106, 9.943, -11.067], [3.105, 8.102, -11.037], [1.566, 5.537, -10.389], [4.645, 5.537, -10.389], [4.653, 2.539, -10.335], [1.558, 2.539, -10.335], [4.663, 0.64, -10.277], [1.548, 0.64, -10.277], [1.554, 7.43, -10.272], [4.657, 7.43, -10.272], [4.65, 4.98, -8.562], [1.561, 4.98, -8.562], [4.656, 3.092, -8.534], [1.555, 3.092, -8.534], [4.66, 9.957, -8.488], [1.549, 8.053, -8.49], [1.551, 9.957, -8.488], [4.662, 8.053, -8.49], [-0.0, 5.565, -7.655], [3.106, 5.571, -7.646], [3.106, 0.603, -7.611], [-0.0, 0.606, -7.61], [6.212, 2.507, -7.631], [3.106, 2.505, -7.628], [3.106, 7.468, -7.608], [-0.0, 7.462, -7.606], [3.106, 0.013, -5.819], [3.106, 8.062, -5.822], [3.106, 4.987, -5.838], [3.106, 3.089, -5.835], [6.212, 0.013, -5.819], [6.212, 8.061, -5.822], [6.212, 4.987, -5.842], [6.212, 3.089, -5.836], [1.553, 7.475, -4.931], [1.553, 5.576, -4.931], [1.553, 2.501, -4.931], [1.553, 0.602, -4.931], [4.659, 7.475, -4.931], [4.659, 5.576, -4.931], [4.659, 2.501, -4.931], [4.659, 0.602, -4.931], [4.659, 0.014, -3.138], [4.659, 8.062, -3.138], [4.659, 4.988, -3.138], [4.659, 3.089, -3.138], [1.553, 0.014, -3.138], [1.553, 8.062, -3.138], [1.553, 4.988, -3.138], [1.553, 3.089, -3.138], [3.106, 7.475, -2.242], [3.106, 5.576, -2.242], [3.106, 2.501, -2.242], [3.106, 0.602, -2.242], [6.212, 7.475, -2.242], [6.212, 5.576, -2.242], [6.212, 2.501, -2.242], [6.212, 0.602, -2.242], [6.212, 0.014, -0.448], [6.212, 8.062, -0.448], [6.212, 4.988, -0.448], [6.212, 3.089, -0.448], [3.106, 0.014, -0.448], [3.106, 8.062, -0.448], [3.106, 4.988, -0.448], [3.106, 3.089, -0.448], [4.659, 7.475, 0.448], [4.659, 5.576, 0.448], [4.659, 2.501, 0.448], [4.659, 0.602, 0.448], [1.553, 7.475, 0.448], [1.553, 5.576, 0.448], [1.553, 2.501, 0.448], [1.553, 0.602, 0.448], [1.553, 0.014, 2.242], [1.553, 8.062, 2.242], [1.553, 4.988, 2.242], [1.553, 3.089, 2.242], [4.659, 0.014, 2.242], [4.659, 8.062, 2.242], [4.659, 4.988, 2.242], [4.659, 3.089, 2.242], [6.212, 7.475, 3.138], [6.212, 5.576, 3.138], [6.212, 2.501, 3.138], [6.212, 0.602, 3.138], [3.106, 7.475, 3.138], [3.106, 5.576, 3.138], [3.106, 2.501, 3.138], [3.106, 0.602, 3.138], [3.106, 0.014, 4.931], [3.106, 8.062, 4.931], [3.106, 4.988, 4.931], [3.106, 3.089, 4.931], [6.212, 0.014, 4.931], [6.212, 8.062, 4.931], [6.212, 4.988, 4.931], [6.212, 3.089, 4.931], [1.554, 7.472, 5.808], [1.556, 5.57, 5.813], [1.547, 2.498, 5.853], [1.552, 0.607, 5.835], [4.658, 7.472, 5.808], [4.656, 5.57, 5.813], [4.665, 2.498, 5.853], [4.66, 0.607, 5.835], [1.551, 4.945, 7.592], [4.661, 4.945, 7.592], [1.558, 8.104, 7.592], [4.655, 8.104, 7.592], [4.665, 10.004, 7.638], [1.548, 10.004, 7.638], [4.671, 3.052, 7.69], [1.541, 3.052, 7.69], [6.212, 5.617, 8.358], [0.0, 7.461, 8.384], [3.106, 7.445, 8.401], [3.106, 5.58, 8.406], [3.106, 0.573, 8.568], [6.212, 0.588, 8.591], [3.106, 2.516, 8.598], [0.0, 2.564, 8.736], [0.001, 5.538, 10.219], [0.001, 9.616, 10.276], [3.107, 9.636, 10.282], [0.001, 7.634, 10.272], [3.107, 5.52, 10.273], [3.107, 7.642, 10.278], [3.107, 3.413, 10.343], [0.001, 3.612, 10.387], [3.107, 2.207, 11.217], [4.66, 7.442, 11.832], [1.554, 7.442, 11.832], [4.703, 3.853, 11.892], [1.511, 3.854, 11.892], [4.682, 0.731, 12.21], [1.533, 0.731, 12.21], [3.107, 5.657, 12.712], [6.213, 5.692, 12.736], [3.107, 9.011, 12.865], [0.002, 8.977, 12.889], [0.002, 2.332, 12.95], [3.107, 2.379, 12.984], [4.658, 5.677, 13.666], [1.557, 5.677, 13.666], [1.558, 8.975, 13.832], [4.656, 8.975, 13.832], [4.672, 2.38, 13.942], [1.543, 2.38, 13.942], [3.108, 7.319, 14.524], [0.002, 7.324, 14.538], [3.108, 4.059, 14.567], [0.002, 4.051, 14.566], [3.108, 0.698, 14.631], [0.002, 0.674, 14.648], [1.557, 8.973, 16.413], [1.556, 5.68, 16.387], [1.557, 2.374, 16.425], [4.658, 8.973, 16.413], [4.66, 5.68, 16.387], [4.658, 2.374, 16.425], [3.108, 7.325, 17.108], [3.108, 4.031, 17.111], [3.108, 0.701, 17.128], [0.002, 7.319, 17.109], [0.002, 4.026, 17.123], [0.002, 0.698, 17.131], [1.554, 7.324, 18.083], [1.553, 4.032, 18.087], [1.556, 0.7, 18.094], [4.662, 7.324, 18.083], [4.663, 4.032, 18.087], [4.66, 0.7, 18.094], [6.214, 8.984, 18.983], [6.214, 5.676, 18.98], [6.214, 2.366, 18.986], [3.108, 8.982, 18.988], [3.108, 5.675, 18.984], [3.108, 2.368, 18.989], [1.556, 7.332, 19.88], [1.558, 4.019, 19.883], [1.554, 0.7, 19.881], [4.66, 7.332, 19.88], [4.658, 4.019, 19.883], [4.662, 0.7, 19.881], [0.002, 7.332, 20.858], [0.002, 4.022, 20.852], [0.002, 0.704, 20.851], [3.108, 7.327, 20.848], [3.108, 4.02, 20.853], [3.108, 0.702, 20.856], [1.553, 8.987, 21.56], [1.553, 5.677, 21.564], [1.552, 2.36, 21.563], [4.662, 8.987, 21.56], [4.663, 5.677, 21.563], [4.664, 2.36, 21.563], [0.002, 7.333, 23.395], [0.002, 4.022, 23.384], [0.002, 0.693, 23.383], [3.108, 7.336, 23.391], [3.108, 4.024, 23.384], [3.108, 0.69, 23.382], [1.555, 8.982, 24.131], [1.556, 5.686, 24.128], [1.556, 2.354, 24.119], [4.661, 8.982, 24.131], [4.66, 5.686, 24.128], [4.66, 2.354, 24.119], [0.002, 8.983, 25.175], [0.002, 5.687, 25.174], [0.002, 2.357, 25.154], [3.108, 8.981, 25.172], [3.108, 5.686, 25.165], [3.108, 2.357, 25.151], [1.554, 7.34, 25.918], [1.554, 4.035, 25.878], [1.553, 0.677, 25.887], [4.662, 7.34, 25.918], [4.662, 4.035, 25.878], [4.663, 0.677, 25.887]]}}], "notes_on_the_results": {"notes": ["the search could add or remove atoms at the chemical potentials given, as if from a reservoir, and the interface energy includes what that gained; had the two crystals been their only source, with pure elements left over, the same cells would give 3.18 J/m², or less if those elements reacted in turn"]}, "run_times": ["structure search with the learned potential PET-MAD, 2 runs (260 to 276 atoms): 862 to 968 s each on 16 vCPUs (Intel Xeon).", "r²SCAN relaxation in our DFT code (260 atoms): 302 s on 16 vCPUs (AMD EPYC).", "r²SCAN single point in our DFT code (260 atoms): 1,527 s on 16 vCPUs (AMD EPYC)."]}